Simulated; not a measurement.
{"material": "PdTe on Ge(001)", "family": "metallic compounds on silicon and germanium", "design": {"semiconductor": "Ge", "face": "(001)", "contact": "PdTe"}, "name": "PdTe on Ge(001)", "semiconductor": "Ge", "semiconductor_face": "(001)", "contact": "PdTe", "contact_structure": "relaxed from COD 1538227", "contact_space_group": "P6_3/mmc", "spin": "none, so any magnetic order is left out", "terminating_element": null, "segregated_element": null, "method": "Periodic cells of alternating semiconductor and contact, each with two interfaces and its own orientation of the contact, which takes the strain. The learned potential PET-MAD chose each cell's endings and arrangement. Our DFT code then relaxed all but the semiconductor's middle in r²SCAN (PAW, 480 eV). A barrier joins r²SCAN's Fermi level to the bulk's HSE06 band edges through the electrostatic potential in that middle, with spin–orbit coupling in the valence edge. It and the interface energy are means of the cell's two interfaces. The interface energy is against the bulk semiconductor and the strained contact, whose strain energy is the learned potential's, at the chemical potentials given, which are in the middle of any range that is left free, and against the pure element for any added atoms. That with no reservoir has each cell at the potentials that favour it least, of those that the two crystals allow. A relaxation has settled once its forces are under 0.12 eV/Å and the next step promises under 0.03 eV, or once they are under 0.35 eV/Å and two steps have gained under 0.03 eV.", "check_against_measurements": {"summary": "This method failed its comparison with measurements on such contacts. Against published barriers of 12 compound contacts on Si and Ge, half of them sputtered nitrides and most with one reading, it was 0.30 eV off (root mean square). The difference between two contacts was 0.36 eV off, which is worse than the 0.26 eV of predicting none, and had the right sign in only 7 of 18 pairs that differ by 0.2 eV or more. Three of the nitrides, including the worst miss, had an amorphous layer at the interface, which the calculation lacks, but it fails without them too. SiGe and interface energies are unchecked. So these values are this method's, and aren't known to be a real contact's.", "properties": {}}, "known_limit": "In the comparison with measurements, six of the seven contacts on Ge whose electron barriers were calculated under 0.35 eV measure 0.49 to 0.60 eV. So a low calculated electron barrier on Ge, or a high one for holes, is probably not a real contact's.", "notes": ["every interface is clean and at 0 K; the search lets the outer 3 to 4 Å of each crystal mix, which for a reactive metal can take up most or all of the contact, as that may be only 11 Å thick", "the search is short and can miss the lowest arrangement, and the barriers have no image lowering or band bending", "the k-mesh is shifted to leave out the zone's centre, so states at a band's very edge aren't sampled; a negative barrier means that the Fermi level lies in the band, and its size is rough", "VASP supplied the band edges' small steps from the k-mesh to the true extrema, and the spin–orbit shift"], "caution": "Some of these results are doubtful; see the notes after them.", "electron_barrier_eV": 0.65, "hole_barrier_eV": 0.0, "hse06_band_gap_eV": 0.65, "interface_energy_J_per_m2": 0.57, "interface_energy_with_no_reservoir_J_per_m2": 0.69, "values_are": "means over the cells", "cells_without_a_result": 0, "barrier_standard_error_eV": 0.07, "barrier_standard_error_is": "from the 0.14 eV by which such a contact's cells usually scatter", "chemical_potentials_against_the_elements_eV": {"Ge": 0.0, "Pd": -0.36, "Te": -0.36}, "cells": [{"contact_face": "(10-10)", "contact_strains_percent": [4.9, -4.0], "area_angstrom2": 96.6, "formula": "Ge100Pd31Te27", "electron_barrier_eV": 0.67, "hole_barrier_eV": -0.02, "interface_energy_J_per_m2": 0.5, "rough_electron_barriers_at_the_semiconductors_upper_and_lower_faces_from_the_field_in_its_middle_eV": [0.62, 0.72], "k_mesh": [4, 2, 1], "largest_force_eV_per_angstrom": 0.105, "relaxation_settled": true, "thickest_mixed_layer_angstrom": 0.0, "contact_atoms": 58, "contact_atoms_over_3.6_angstrom_from_the_semiconductors": 38, "structure_from_the_learned_potential": {"lattice_angstrom": [[8.027, 0.0, 0.0], [0.0, 12.04, 0.0], [-2.007, -1.769, 36.723]], "species": ["Te", "Te", "Te", "Te", "Pd", "Pd", "Pd", "Pd", "Pd", "Pd", "Pd", "Te", "Te", "Te", "Ge", "Ge", "Ge", "Ge", "Ge", "Ge", "Ge", "Ge", "Ge", "Ge", "Ge", "Ge", "Ge", "Ge", "Ge", "Ge", "Ge", "Ge", "Ge", "Ge", "Ge", "Ge", "Ge", "Ge", "Ge", "Ge", "Ge", "Ge", "Ge", "Ge", "Ge", "Ge", "Ge", "Ge", "Ge", "Ge", "Ge", "Ge", "Ge", "Ge", "Ge", "Ge", "Ge", "Ge", "Ge", "Ge", "Ge", "Ge", "Ge", "Ge", "Ge", "Ge", "Ge", "Ge", "Ge", "Ge", "Ge", "Ge", "Ge", "Ge", "Ge", "Ge", "Ge", "Ge", "Ge", "Ge", "Ge", "Ge", "Ge", "Ge", "Ge", "Ge", "Ge", "Ge", "Ge", "Ge", "Ge", "Ge", "Ge", "Ge", "Ge", "Ge", "Ge", "Ge", "Ge", "Ge", "Ge", "Ge", "Ge", "Ge", "Ge", "Ge", "Ge", "Ge", "Ge", "Ge", "Ge", "Ge", "Ge", "Ge", "Pd", "Pd", "Pd", "Pd", "Pd", "Pd", "Pd", "Pd", "Te", "Te", "Te", "Te", "Te", "Te", "Te", "Te", "Pd", "Pd", "Pd", "Pd", "Pd", "Pd", "Pd", "Pd", "Te", "Te", "Te", "Te", "Te", "Te", "Te", "Te", "Pd", "Pd", "Pd", "Pd", "Pd", "Pd", "Pd", "Pd", "Te", "Te", "Te", "Te"], "cartesian_positions_angstrom": [[2.012, 10.721, -15.006], [6.04, 10.766, -14.929], [1.997, 4.885, -14.831], [6.003, 4.798, -14.771], [8.039, 9.323, -13.77], [4.024, 9.455, -13.743], [4.016, 6.407, -13.756], [8.011, 6.441, -13.733], [3.962, 3.529, -13.274], [0.02, 3.654, -13.296], [3.23, 0.421, -13.013], [0.437, 0.637, -12.755], [5.977, 7.931, -12.649], [2.057, 7.922, -12.643], [3.955, 10.666, -11.558], [4.008, 5.248, -11.518], [0.044, 10.34, -11.492], [8.035, 5.319, -11.449], [3.969, 2.034, -11.374], [0.049, 2.562, -11.034], [5.978, 10.184, -10.128], [5.992, 5.836, -10.09], [2.041, 5.837, -10.069], [2.052, 10.092, -10.055], [5.962, 2.037, -9.896], [2.098, 2.109, -9.766], [6.007, 8.019, -8.762], [2.025, 7.979, -8.711], [6.039, 12.05, -8.513], [1.996, 12.034, -8.514], [5.984, 4.01, -8.442], [2.048, 4.069, -8.364], [8.019, 8.013, -7.243], [4.026, 8.023, -7.221], [4.015, 12.036, -7.102], [8.033, 12.03, -7.077], [8.013, 4.023, -7.052], [4.034, 4.049, -6.982], [4.015, 1.995, -5.658], [4.023, 6.084, -5.667], [4.016, 10.01, -5.712], [-0.001, 2.003, -5.663], [-0.009, 6.056, -5.696], [-0.001, 9.992, -5.711], [6.02, 10.033, -4.257], [6.02, 2.007, -4.257], [6.02, 6.02, -4.257], [2.007, 10.033, -4.257], [2.007, 2.007, -4.257], [2.007, 6.02, -4.257], [6.02, 12.04, -2.838], [6.02, 4.013, -2.838], [6.02, 8.027, -2.838], [2.007, 12.04, -2.838], [2.007, 4.013, -2.838], [2.007, 8.027, -2.838], [0.0, 8.027, -1.419], [0.0, 0.0, -1.419], [0.0, 4.013, -1.419], [4.013, 8.027, -1.419], [4.013, 0.0, -1.419], [4.013, 4.013, -1.419], [0.0, 10.033, 0.0], [0.0, 2.007, 0.0], [0.0, 6.02, 0.0], [4.013, 10.033, 0.0], [4.013, 2.007, 0.0], [4.013, 6.02, 0.0], [2.007, 6.02, 1.419], [2.007, 10.033, 1.419], [2.007, 2.007, 1.419], [6.02, 6.02, 1.419], [6.02, 10.033, 1.419], [6.02, 2.007, 1.419], [2.007, 8.027, 2.838], [2.007, 12.04, 2.838], [2.007, 4.013, 2.838], [6.02, 8.027, 2.838], [6.02, 12.04, 2.838], [6.02, 4.013, 2.838], [4.013, 4.013, 4.257], [4.013, 8.027, 4.257], [4.013, 0.0, 4.257], [8.027, 4.013, 4.257], [8.027, 8.027, 4.257], [8.027, 0.0, 4.257], [4.009, 6.019, 5.629], [4.011, 10.03, 5.712], [4.012, 2.008, 5.715], [8.023, 6.02, 5.629], [8.024, 10.03, 5.712], [8.025, 2.008, 5.715], [2.002, 6.019, 7.016], [6.015, 6.02, 7.016], [2.003, 10.043, 7.17], [6.017, 10.044, 7.17], [2.005, 1.985, 7.174], [6.018, 1.986, 7.174], [6.018, 7.982, 8.543], [2.005, 7.981, 8.542], [2.002, 4.053, 8.539], [6.016, 4.054, 8.54], [2.0, 12.029, 8.649], [6.015, 12.03, 8.649], [4.008, 4.775, 9.814], [-0.005, 4.775, 9.815], [-0.002, 7.285, 9.83], [4.01, 7.286, 9.831], [8.019, 12.01, 10.086], [4.006, 12.008, 10.082], [1.995, 2.849, 11.35], [6.01, 2.85, 11.35], [1.994, 9.217, 11.373], [6.008, 9.216, 11.372], [8.016, 1.456, 12.045], [4.003, 1.454, 12.039], [8.013, 10.602, 12.116], [4.002, 10.603, 12.114], [4.002, 4.217, 12.194], [8.016, 4.219, 12.196], [8.017, 7.837, 12.214], [4.004, 7.839, 12.216], [1.996, 6.034, 13.169], [6.005, 6.03, 13.166], [6.007, 0.082, 13.483], [1.996, 0.079, 13.478], [8.013, 9.164, 14.648], [4.002, 9.168, 14.649], [4.002, 3.12, 14.686], [8.016, 3.117, 14.687], [6.01, 7.64, 15.694], [6.003, 1.596, 15.856], [1.996, 7.645, 15.701], [1.996, 1.6, 15.841], [5.999, 4.699, 15.779], [6.001, 10.658, 15.931], [2.004, 4.703, 15.765], [1.989, 10.655, 15.929], [8.017, 6.213, 16.928], [8.017, 0.134, 17.156], [4.004, 6.254, 16.96], [3.989, 0.136, 17.168], [6.003, 9.297, 18.334], [6.011, 3.131, 18.19], [1.99, 9.291, 18.33], [2.0, 3.1, 18.21], [4.003, 7.663, 19.402], [3.966, 1.665, 19.552], [8.037, 7.61, 19.314], [8.03, 1.659, 19.554], [4.004, 4.612, 19.327], [3.983, 10.764, 19.72], [8.024, 4.619, 19.326], [7.966, 10.762, 19.677], [6.008, 6.072, 20.502], [5.983, 0.342, 20.791], [2.015, 6.065, 20.489], [1.94, 0.156, 21.003]]}, "structure_relaxed_in_r2scan": {"lattice_angstrom": [[8.027, 0.0, 0.0], [0.0, 12.04, 0.0], [-2.033, -1.697, 36.693]], "species": ["Te", "Te", "Te", "Te", "Pd", "Pd", "Pd", "Pd", "Pd", "Pd", "Pd", "Te", "Te", "Te", "Ge", "Ge", "Ge", "Ge", "Ge", "Ge", "Ge", "Ge", "Ge", "Ge", "Ge", "Ge", "Ge", "Ge", "Ge", "Ge", "Ge", "Ge", "Ge", "Ge", "Ge", "Ge", "Ge", "Ge", "Ge", "Ge", "Ge", "Ge", "Ge", "Ge", "Ge", "Ge", "Ge", "Ge", "Ge", "Ge", "Ge", "Ge", "Ge", "Ge", "Ge", "Ge", "Ge", "Ge", "Ge", "Ge", "Ge", "Ge", "Ge", "Ge", "Ge", "Ge", "Ge", "Ge", "Ge", "Ge", "Ge", "Ge", "Ge", "Ge", "Ge", "Ge", "Ge", "Ge", "Ge", "Ge", "Ge", "Ge", "Ge", "Ge", "Ge", "Ge", "Ge", "Ge", "Ge", "Ge", "Ge", "Ge", "Ge", "Ge", "Ge", "Ge", "Ge", "Ge", "Ge", "Ge", "Ge", "Ge", "Ge", "Ge", "Ge", "Ge", "Ge", "Ge", "Ge", "Ge", "Ge", "Ge", "Ge", "Ge", "Pd", "Pd", "Pd", "Pd", "Pd", "Pd", "Pd", "Pd", "Te", "Te", "Te", "Te", "Te", "Te", "Te", "Te", "Pd", "Pd", "Pd", "Pd", "Pd", "Pd", "Pd", "Pd", "Te", "Te", "Te", "Te", "Te", "Te", "Te", "Te", "Pd", "Pd", "Pd", "Pd", "Pd", "Pd", "Pd", "Pd", "Te", "Te", "Te", "Te"], "cartesian_positions_angstrom": [[2.029, 10.708, -15.001], [6.062, 10.724, -14.942], [2.005, 4.885, -14.818], [5.999, 4.776, -14.737], [8.06, 9.32, -13.788], [4.02, 9.486, -13.728], [4.019, 6.426, -13.766], [8.016, 6.449, -13.756], [3.927, 3.557, -13.264], [0.039, 3.666, -13.311], [3.261, 0.377, -13.121], [0.372, 0.603, -12.781], [5.976, 7.956, -12.649], [2.07, 7.934, -12.628], [3.952, 10.702, -11.508], [4.003, 5.276, -11.499], [0.031, 10.341, -11.454], [8.038, 5.326, -11.438], [3.95, 1.981, -11.4], [0.031, 2.549, -11.059], [5.969, 10.154, -10.096], [5.994, 5.859, -10.079], [2.032, 5.855, -10.049], [2.043, 10.081, -10.018], [5.94, 2.026, -9.915], [2.078, 2.082, -9.794], [6.002, 8.012, -8.726], [2.023, 7.976, -8.672], [6.034, 12.049, -8.515], [1.982, 12.038, -8.505], [5.976, 4.0, -8.458], [2.049, 4.042, -8.381], [8.014, 8.01, -7.227], [4.026, 8.017, -7.201], [4.011, 12.039, -7.106], [8.021, 12.033, -7.076], [8.009, 4.015, -7.069], [4.032, 4.046, -6.992], [4.015, 1.994, -5.663], [4.023, 6.074, -5.664], [4.015, 10.015, -5.71], [-0.002, 2.004, -5.667], [-0.009, 6.044, -5.7], [-0.002, 9.995, -5.71], [6.02, 10.033, -4.257], [6.02, 2.007, -4.257], [6.02, 6.02, -4.257], [2.007, 10.033, -4.257], [2.007, 2.007, -4.257], [2.007, 6.02, -4.257], [6.02, 12.04, -2.838], [6.02, 4.013, -2.838], [6.02, 8.027, -2.838], [2.007, 12.04, -2.838], [2.007, 4.013, -2.838], [2.007, 8.027, -2.838], [0.0, 8.027, -1.419], [0.0, 0.0, -1.419], [0.0, 4.013, -1.419], [4.013, 8.027, -1.419], [4.013, 0.0, -1.419], [4.013, 4.013, -1.419], [0.0, 10.033, 0.0], [0.0, 2.007, 0.0], [0.0, 6.02, 0.0], [4.013, 10.033, 0.0], [4.013, 2.007, 0.0], [4.013, 6.02, 0.0], [2.007, 6.02, 1.419], [2.007, 10.033, 1.419], [2.007, 2.007, 1.419], [6.02, 6.02, 1.419], [6.02, 10.033, 1.419], [6.02, 2.007, 1.419], [2.007, 8.027, 2.838], [2.007, 12.04, 2.838], [2.007, 4.013, 2.838], [6.02, 8.027, 2.838], [6.02, 12.04, 2.838], [6.02, 4.013, 2.838], [4.013, 4.013, 4.257], [4.013, 8.027, 4.257], [4.013, 0.0, 4.257], [8.027, 4.013, 4.257], [8.027, 8.027, 4.257], [8.027, 0.0, 4.257], [4.009, 6.022, 5.619], [4.011, 10.033, 5.713], [4.011, 2.008, 5.711], [8.025, 6.023, 5.618], [8.025, 10.032, 5.713], [8.023, 2.008, 5.71], [2.003, 6.028, 6.996], [6.017, 6.027, 6.99], [2.004, 10.041, 7.166], [6.018, 10.041, 7.166], [2.003, 2.005, 7.161], [6.017, 2.005, 7.161], [6.017, 7.965, 8.528], [2.006, 7.97, 8.536], [2.001, 4.083, 8.518], [6.015, 4.086, 8.512], [1.997, 12.049, 8.639], [6.017, 12.048, 8.639], [4.01, 4.759, 9.836], [-0.008, 4.757, 9.841], [-0.005, 7.278, 9.848], [4.014, 7.279, 9.855], [8.02, 12.045, 10.101], [4.007, 12.044, 10.086], [1.992, 2.84, 11.384], [6.012, 2.847, 11.408], [1.995, 9.228, 11.363], [6.009, 9.228, 11.386], [8.016, 1.458, 12.112], [4.005, 1.455, 12.093], [8.015, 10.608, 12.121], [4.005, 10.61, 12.104], [4.001, 4.228, 12.238], [8.018, 4.233, 12.248], [8.015, 7.835, 12.253], [4.004, 7.842, 12.262], [1.999, 6.061, 13.158], [6.008, 6.055, 13.175], [6.004, 0.05, 13.519], [2.0, 0.05, 13.497], [8.012, 9.158, 14.639], [3.994, 9.158, 14.648], [3.996, 3.092, 14.688], [8.015, 3.088, 14.692], [6.007, 7.597, 15.62], [5.994, 1.56, 15.903], [1.989, 7.579, 15.62], [1.995, 1.57, 15.876], [5.992, 4.695, 15.738], [5.998, 10.617, 15.939], [2.003, 4.7, 15.71], [1.987, 10.614, 15.934], [8.007, 6.18, 16.912], [8.017, 0.11, 17.17], [4.001, 6.238, 16.947], [3.979, 0.107, 17.205], [6.004, 9.307, 18.334], [6.014, 3.129, 18.165], [1.978, 9.3, 18.342], [2.001, 3.019, 18.23], [4.0, 7.669, 19.396], [3.987, 1.69, 19.572], [8.033, 7.595, 19.297], [8.024, 1.671, 19.582], [3.99, 4.591, 19.281], [3.991, 10.8, 19.722], [8.04, 4.588, 19.302], [7.965, 10.797, 19.653], [6.009, 6.071, 20.468], [5.983, 0.378, 20.82], [2.018, 6.056, 20.45], [1.918, 0.149, 21.083]]}}, {"contact_face": "(10-11)", "contact_strains_percent": [2.5, -3.1], "area_angstrom2": 112.7, "formula": "Ge111Pd37Te40", "electron_barrier_eV": 0.71, "hole_barrier_eV": -0.06, "interface_energy_J_per_m2": 0.57, "rough_electron_barriers_at_the_semiconductors_upper_and_lower_faces_from_the_field_in_its_middle_eV": [0.8, 0.63], "k_mesh": [4, 2, 1], "largest_force_eV_per_angstrom": 0.053, "relaxation_settled": true, "thickest_mixed_layer_angstrom": 0.0, "contact_atoms": 77, "contact_atoms_over_3.6_angstrom_from_the_semiconductors": 55, "structure_from_the_learned_potential": {"lattice_angstrom": [[4.013, 8.027, 0.0], [-12.04, 4.013, 0.0], [0.957, -5.176, 38.219]], "species": ["Te", "Te", "Te", "Te", "Pd", "Pd", "Pd", "Pd", "Te", "Te", "Te", "Te", "Pd", "Te", "Pd", "Te", "Pd", "Pd", "Te", "Te", "Ge", "Ge", "Ge", "Ge", "Ge", "Ge", "Ge", "Ge", "Ge", "Ge", "Ge", "Ge", "Ge", "Ge", "Ge", "Ge", "Ge", "Ge", "Ge", "Ge", "Ge", "Ge", "Ge", "Ge", "Ge", "Ge", "Ge", "Ge", "Ge", "Ge", "Ge", "Ge", "Ge", "Ge", "Ge", "Ge", "Ge", "Ge", "Ge", "Ge", "Ge", "Ge", "Ge", "Ge", "Ge", "Ge", "Ge", "Ge", "Ge", "Ge", "Ge", "Ge", "Ge", "Ge", "Ge", "Ge", "Ge", "Ge", "Ge", "Ge", "Ge", "Ge", "Ge", "Ge", "Ge", "Ge", "Ge", "Ge", "Ge", "Ge", "Ge", "Ge", "Ge", "Ge", "Ge", "Ge", "Ge", "Ge", "Ge", "Ge", "Ge", "Ge", "Ge", "Ge", "Ge", "Ge", "Ge", "Ge", "Ge", "Ge", "Ge", "Ge", "Ge", "Ge", "Ge", "Ge", "Ge", "Ge", "Ge", "Ge", "Ge", "Ge", "Ge", "Ge", "Ge", "Ge", "Ge", "Ge", "Ge", "Ge", "Ge", "Pd", "Pd", "Te", "Te", "Pd", "Te", "Te", "Pd", "Te", "Te", "Pd", "Te", "Te", "Pd", "Pd", "Pd", "Pd", "Pd", "Pd", "Pd", "Pd", "Te", "Te", "Te", "Te", "Te", "Te", "Te", "Te", "Pd", "Pd", "Pd", "Pd", "Te", "Te", "Te", "Te", "Pd", "Pd", "Pd", "Pd", "Te", "Te", "Te", "Te", "Pd", "Pd", "Pd", "Pd", "Te", "Te", "Te", "Te", "Pd", "Pd", "Pd", "Pd"], "cartesian_positions_angstrom": [[0.542, 8.943, -16.609], [-3.653, 8.084, -16.356], [-11.514, 5.851, -16.523], [-7.516, 6.865, -16.515], [-2.722, 5.695, -15.223], [-6.761, 4.494, -15.156], [-6.995, 11.589, -14.972], [1.306, 6.638, -15.105], [-2.048, 3.31, -14.087], [-6.004, 2.141, -14.182], [-10.051, 8.091, -14.056], [-6.721, 9.226, -13.723], [-7.738, 6.697, -13.692], [-4.823, 6.024, -13.555], [0.3, 2.035, -13.708], [-0.75, 6.763, -13.384], [-4.099, 8.715, -13.613], [0.414, 9.257, -13.447], [-8.91, 4.343, -13.312], [2.803, 7.954, -13.192], [-4.09, 10.132, -11.634], [-7.917, 9.31, -11.207], [0.05, 2.72, -11.377], [-3.969, 2.516, -11.338], [-7.939, 6.761, -11.244], [-0.032, 5.294, -11.254], [-4.065, 5.097, -11.211], [-6.083, 2.082, -10.096], [-5.934, 10.018, -9.957], [-10.001, 6.184, -9.99], [-2.039, 5.887, -9.954], [2.022, 5.984, -10.036], [-1.944, 2.135, -9.976], [-6.001, 5.966, -9.907], [-2.015, 8.037, -8.686], [2.03, 8.06, -8.676], [-10.048, 4.079, -8.631], [-5.879, 8.013, -8.501], [-6.127, 3.971, -8.492], [-10.017, 8.09, -8.446], [-2.024, 4.003, -8.393], [0.008, 8.03, -7.222], [4.004, 8.042, -7.175], [-3.911, 8.016, -7.086], [-7.952, 8.041, -7.106], [-8.113, 4.021, -7.088], [-4.085, 3.99, -7.073], [0.011, 4.033, -7.028], [0.001, 1.992, -5.68], [0.0, 6.067, -5.687], [-8.026, 6.036, -5.679], [-8.014, 10.056, -5.7], [-4.022, 1.971, -5.696], [-4.01, 6.007, -5.672], [-4.015, 10.033, -5.677], [-6.02, 10.033, -4.257], [-10.033, 6.02, -4.257], [-6.02, 2.007, -4.257], [-6.02, 6.02, -4.257], [2.007, 6.02, -4.257], [-2.007, 2.007, -4.257], [-2.007, 6.02, -4.257], [-10.033, 4.013, -2.838], [-10.033, 8.027, -2.838], [-6.02, 4.013, -2.838], [-6.02, 8.027, -2.838], [2.007, 8.027, -2.838], [-2.007, 4.013, -2.838], [-2.007, 8.027, -2.838], [-4.013, 8.027, -1.419], [-8.027, 4.013, -1.419], [0.0, 8.027, -1.419], [-4.013, 4.013, -1.419], [-8.027, 8.027, -1.419], [0.0, 0.0, -1.419], [0.0, 4.013, -1.419], [-4.013, 10.033, 0.0], [-8.027, 6.02, 0.0], [-4.013, 2.007, 0.0], [-4.013, 6.02, 0.0], [-8.027, 10.033, 0.0], [0.0, 2.007, 0.0], [0.0, 6.02, 0.0], [-2.007, 6.02, 1.419], [-6.02, 2.007, 1.419], [2.007, 6.02, 1.419], [-2.007, 2.007, 1.419], [-6.02, 6.02, 1.419], [-6.02, 10.033, 1.419], [-10.033, 6.02, 1.419], [-2.007, 8.027, 2.838], [-6.02, 4.013, 2.838], [2.007, 8.027, 2.838], [-2.007, 4.013, 2.838], [-6.02, 8.027, 2.838], [-10.033, 4.013, 2.838], [-10.033, 8.027, 2.838], [0.0, 4.013, 4.257], [0.0, 8.027, 4.257], [-8.027, 8.027, 4.257], [0.0, 0.0, 4.257], [-4.013, 4.013, 4.257], [-4.013, 8.027, 4.257], [-8.027, 4.013, 4.257], [0.005, 6.029, 5.721], [-4.129, 1.99, 5.686], [-8.014, 10.024, 5.76], [-0.018, 1.996, 5.616], [-3.936, 6.024, 5.662], [-4.046, 10.029, 5.716], [-7.964, 6.04, 5.645], [-2.059, 1.92, 6.972], [-10.024, 6.053, 6.967], [-5.928, 6.148, 7.042], [-1.991, 6.035, 7.187], [1.989, 5.992, 7.203], [-2.103, 9.974, 7.228], [-5.996, 9.998, 7.244], [-6.045, 4.147, 8.416], [-1.997, 3.872, 8.399], [-9.993, 4.134, 8.471], [1.98, 8.06, 8.556], [1.917, 3.913, 8.547], [-5.822, 7.988, 8.73], [-2.279, 7.947, 8.787], [-4.024, 3.67, 9.728], [-7.995, 4.965, 9.716], [0.035, 0.669, 9.767], [-8.051, 7.538, 9.821], [-0.11, 3.248, 9.878], [-0.071, 8.205, 9.976], [-4.086, 7.752, 10.464], [-4.518, 2.059, 11.419], [-3.326, 5.26, 11.754], [0.696, 6.235, 11.795], [-8.578, 8.679, 11.966], [-7.328, 11.082, 11.868], [-7.306, 3.93, 12.03], [-0.662, 3.942, 12.154], [-6.122, 7.535, 12.365], [-2.366, 8.571, 12.52], [-4.793, 9.805, 12.389], [-10.263, 6.713, 12.55], [-2.148, 1.738, 12.63], [2.586, 7.266, 13.586], [-9.49, 4.319, 13.659], [-1.386, 6.322, 13.662], [-5.373, 5.197, 13.617], [-2.142, 1.702, 15.332], [-2.179, 8.68, 15.274], [-10.168, 6.679, 15.237], [-6.124, 7.633, 15.2], [-0.715, 4.016, 15.059], [-8.687, 8.949, 14.958], [-4.721, 2.95, 15.075], [-4.778, 10.008, 15.148], [-11.659, 4.35, 15.504], [0.454, 7.388, 15.497], [-7.564, 5.316, 15.464], [-3.616, 6.363, 15.496], [1.175, 5.021, 16.805], [-2.946, 4.036, 16.848], [-6.958, 10.015, 16.852], [-6.854, 3.003, 16.852], [-2.139, 1.661, 18.13], [-2.119, 8.629, 18.081], [-10.09, 6.576, 17.978], [-6.168, 7.642, 18.08], [0.402, 7.395, 18.334], [-3.616, 6.361, 18.386], [-11.634, 4.361, 18.365], [-7.609, 5.342, 18.328], [2.926, 6.112, 18.661], [-1.051, 5.087, 18.584], [-9.104, 3.063, 18.677], [-5.096, 4.084, 18.663], [-0.215, 2.743, 19.789], [-4.352, 1.734, 19.958], [-8.364, 7.682, 19.875], [-4.365, 8.663, 19.934], [0.369, 7.4, 21.19], [-3.648, 6.304, 21.187], [-11.649, 4.44, 21.226], [-7.686, 5.36, 21.276], [-1.079, 5.037, 21.326], [-5.211, 4.102, 21.582], [2.956, 6.076, 21.448], [-9.138, 3.02, 21.463]]}, "structure_relaxed_in_r2scan": {"lattice_angstrom": [[4.013, 8.027, 0.0], [-12.04, 4.013, 0.0], [1.013, -5.224, 38.193]], "species": ["Te", "Te", "Te", "Te", "Pd", "Pd", "Pd", "Pd", "Te", "Te", "Te", "Te", "Pd", "Te", "Pd", "Te", "Pd", "Pd", "Te", "Te", "Ge", "Ge", "Ge", "Ge", "Ge", "Ge", "Ge", "Ge", "Ge", "Ge", "Ge", "Ge", "Ge", "Ge", "Ge", "Ge", "Ge", "Ge", "Ge", "Ge", "Ge", "Ge", "Ge", "Ge", "Ge", "Ge", "Ge", "Ge", "Ge", "Ge", "Ge", "Ge", "Ge", "Ge", "Ge", "Ge", "Ge", "Ge", "Ge", "Ge", "Ge", "Ge", "Ge", "Ge", "Ge", "Ge", "Ge", "Ge", "Ge", "Ge", "Ge", "Ge", "Ge", "Ge", "Ge", "Ge", "Ge", "Ge", "Ge", "Ge", "Ge", "Ge", "Ge", "Ge", "Ge", "Ge", "Ge", "Ge", "Ge", "Ge", "Ge", "Ge", "Ge", "Ge", "Ge", "Ge", "Ge", "Ge", "Ge", "Ge", "Ge", "Ge", "Ge", "Ge", "Ge", "Ge", "Ge", "Ge", "Ge", "Ge", "Ge", "Ge", "Ge", "Ge", "Ge", "Ge", "Ge", "Ge", "Ge", "Ge", "Ge", "Ge", "Ge", "Ge", "Ge", "Ge", "Ge", "Ge", "Ge", "Ge", "Ge", "Pd", "Pd", "Te", "Te", "Pd", "Te", "Te", "Pd", "Te", "Te", "Pd", "Te", "Te", "Pd", "Pd", "Pd", "Pd", "Pd", "Pd", "Pd", "Pd", "Te", "Te", "Te", "Te", "Te", "Te", "Te", "Te", "Pd", "Pd", "Pd", "Pd", "Te", "Te", "Te", "Te", "Pd", "Pd", "Pd", "Pd", "Te", "Te", "Te", "Te", "Pd", "Pd", "Pd", "Pd", "Te", "Te", "Te", "Te", "Pd", "Pd", "Pd", "Pd"], "cartesian_positions_angstrom": [[0.54, 8.959, -16.566], [-3.684, 8.104, -16.326], [-11.508, 5.845, -16.5], [-7.503, 6.87, -16.507], [-2.708, 5.726, -15.185], [-6.768, 4.521, -15.18], [-7.029, 11.575, -14.973], [1.323, 6.621, -15.107], [-2.074, 3.332, -14.067], [-5.998, 2.19, -14.14], [-10.04, 8.059, -14.076], [-6.719, 9.258, -13.662], [-7.692, 6.725, -13.678], [-4.815, 6.055, -13.511], [0.273, 2.057, -13.712], [-0.729, 6.778, -13.36], [-4.074, 8.736, -13.61], [0.425, 9.259, -13.456], [-8.888, 4.369, -13.271], [2.82, 7.94, -13.199], [-4.077, 10.109, -11.575], [-7.921, 9.29, -11.15], [0.052, 2.716, -11.347], [-3.968, 2.524, -11.303], [-7.951, 6.728, -11.214], [-0.036, 5.29, -11.23], [-4.083, 5.104, -11.172], [-6.072, 2.063, -10.067], [-5.943, 10.016, -9.923], [-9.999, 6.16, -9.964], [-2.049, 5.888, -9.944], [2.011, 5.969, -10.014], [-1.936, 2.119, -9.964], [-6.011, 5.962, -9.877], [-2.028, 8.022, -8.662], [2.033, 8.047, -8.659], [-10.048, 4.066, -8.6], [-5.897, 8.004, -8.48], [-6.122, 3.969, -8.473], [-10.023, 8.073, -8.432], [-2.027, 3.998, -8.39], [0.005, 8.025, -7.213], [4.004, 8.037, -7.16], [-3.929, 8.015, -7.075], [-7.967, 8.037, -7.098], [-8.102, 4.01, -7.077], [-4.076, 3.988, -7.07], [0.006, 4.031, -7.027], [-0.001, 1.99, -5.678], [-0.001, 6.063, -5.685], [-8.024, 6.028, -5.676], [-8.015, 10.053, -5.695], [-4.023, 1.97, -5.696], [-4.01, 6.005, -5.668], [-4.018, 10.028, -5.669], [-6.02, 10.033, -4.257], [-10.033, 6.02, -4.257], [-6.02, 2.007, -4.257], [-6.02, 6.02, -4.257], [2.007, 6.02, -4.257], [-2.007, 2.007, -4.257], [-2.007, 6.02, -4.257], [-10.033, 4.013, -2.838], [-10.033, 8.027, -2.838], [-6.02, 4.013, -2.838], [-6.02, 8.027, -2.838], [2.007, 8.027, -2.838], [-2.007, 4.013, -2.838], [-2.007, 8.027, -2.838], [-4.013, 8.027, -1.419], [-8.027, 4.013, -1.419], [0.0, 8.027, -1.419], [-4.013, 4.013, -1.419], [-8.027, 8.027, -1.419], [0.0, 0.0, -1.419], [0.0, 4.013, -1.419], [-4.013, 10.033, 0.0], [-8.027, 6.02, 0.0], [-4.013, 2.007, 0.0], [-4.013, 6.02, 0.0], [-8.027, 10.033, 0.0], [0.0, 2.007, 0.0], [0.0, 6.02, 0.0], [-2.007, 6.02, 1.419], [-6.02, 2.007, 1.419], [2.007, 6.02, 1.419], [-2.007, 2.007, 1.419], [-6.02, 6.02, 1.419], [-6.02, 10.033, 1.419], [-10.033, 6.02, 1.419], [-2.007, 8.027, 2.838], [-6.02, 4.013, 2.838], [2.007, 8.027, 2.838], [-2.007, 4.013, 2.838], [-6.02, 8.027, 2.838], [-10.033, 4.013, 2.838], [-10.033, 8.027, 2.838], [0.0, 4.013, 4.257], [0.0, 8.027, 4.257], [-8.027, 8.027, 4.257], [0.0, 0.0, 4.257], [-4.013, 4.013, 4.257], [-4.013, 8.027, 4.257], [-8.027, 4.013, 4.257], [0.0, 6.03, 5.712], [-4.12, 1.991, 5.684], [-8.017, 10.024, 5.749], [-0.017, 1.996, 5.616], [-3.951, 6.023, 5.654], [-4.05, 10.03, 5.703], [-7.972, 6.041, 5.648], [-2.053, 1.928, 6.969], [-10.026, 6.053, 6.966], [-5.933, 6.14, 7.046], [-1.996, 6.049, 7.162], [1.985, 5.991, 7.183], [-2.104, 9.976, 7.203], [-6.002, 9.998, 7.226], [-6.055, 4.125, 8.423], [-1.999, 3.897, 8.385], [-10.004, 4.127, 8.461], [1.972, 8.051, 8.534], [1.894, 3.923, 8.541], [-5.82, 7.999, 8.716], [-2.299, 7.961, 8.742], [-4.015, 3.655, 9.7], [-8.009, 4.954, 9.697], [0.02, 0.677, 9.739], [-8.056, 7.53, 9.792], [-0.123, 3.258, 9.873], [-0.094, 8.231, 9.915], [-4.083, 7.765, 10.451], [-4.488, 2.052, 11.411], [-3.341, 5.25, 11.717], [0.644, 6.286, 11.814], [-8.542, 8.627, 11.98], [-7.364, 11.074, 11.818], [-7.379, 3.992, 12.062], [-0.66, 3.943, 12.201], [-6.087, 7.517, 12.336], [-2.372, 8.606, 12.521], [-4.806, 9.822, 12.401], [-10.266, 6.704, 12.524], [-2.135, 1.725, 12.618], [2.577, 7.291, 13.617], [-9.531, 4.334, 13.678], [-1.391, 6.38, 13.71], [-5.388, 5.201, 13.602], [-2.148, 1.707, 15.318], [-2.199, 8.698, 15.27], [-10.203, 6.714, 15.22], [-6.114, 7.641, 15.196], [-0.736, 4.036, 15.041], [-8.698, 8.971, 14.916], [-4.734, 2.965, 15.036], [-4.792, 10.03, 15.142], [-11.672, 4.384, 15.508], [0.459, 7.396, 15.526], [-7.594, 5.358, 15.501], [-3.601, 6.357, 15.496], [1.178, 5.039, 16.779], [-2.971, 4.033, 16.85], [-6.953, 10.021, 16.815], [-6.811, 3.03, 16.824], [-2.137, 1.692, 18.133], [-2.1, 8.659, 18.077], [-10.088, 6.6, 17.971], [-6.154, 7.642, 18.07], [0.416, 7.404, 18.342], [-3.58, 6.359, 18.385], [-11.621, 4.362, 18.345], [-7.624, 5.355, 18.315], [2.94, 6.114, 18.648], [-1.043, 5.101, 18.599], [-9.102, 3.042, 18.66], [-5.101, 4.099, 18.679], [-0.172, 2.758, 19.778], [-4.323, 1.724, 19.956], [-8.335, 7.676, 19.886], [-4.332, 8.64, 19.936], [0.424, 7.381, 21.173], [-3.613, 6.269, 21.173], [-11.622, 4.428, 21.201], [-7.654, 5.306, 21.195], [-1.047, 5.01, 21.331], [-5.187, 4.08, 21.572], [2.977, 6.057, 21.429], [-9.107, 3.0, 21.425]]}}, {"contact_face": "(10-11)", "contact_strains_percent": [1.1, -6.5], "area_angstrom2": 80.5, "formula": "Ge90Pd27Te30", "electron_barrier_eV": 0.62, "hole_barrier_eV": 0.03, "interface_energy_J_per_m2": 0.51, "k_mesh": [4, 4, 1], "largest_force_eV_per_angstrom": 0.078, "relaxation_settled": true, "thickest_mixed_layer_angstrom": 0.0, "contact_atoms": 57, "contact_atoms_over_3.6_angstrom_from_the_semiconductors": 41, "structure_from_the_learned_potential": {"lattice_angstrom": [[4.013, 8.027, 0.0], [-8.027, 4.013, 0.0], [1.02, -3.464, 41.813]], "species": ["Te", "Te", "Te", "Pd", "Pd", "Pd", "Te", "Te", "Te", "Pd", "Pd", "Te", "Te", "Te", "Pd", "Ge", "Ge", "Ge", "Ge", "Ge", "Ge", "Ge", "Ge", "Ge", "Ge", "Ge", "Ge", "Ge", "Ge", "Ge", "Ge", "Ge", "Ge", "Ge", "Ge", "Ge", "Ge", "Ge", "Ge", "Ge", "Ge", "Ge", "Ge", "Ge", "Ge", "Ge", "Ge", "Ge", "Ge", "Ge", "Ge", "Ge", "Ge", "Ge", "Ge", "Ge", "Ge", "Ge", "Ge", "Ge", "Ge", "Ge", "Ge", "Ge", "Ge", "Ge", "Ge", "Ge", "Ge", "Ge", "Ge", "Ge", "Ge", "Ge", "Ge", "Ge", "Ge", "Ge", "Ge", "Ge", "Ge", "Ge", "Ge", "Ge", "Ge", "Ge", "Ge", "Ge", "Ge", "Ge", "Ge", "Ge", "Ge", "Ge", "Ge", "Ge", "Ge", "Ge", "Ge", "Ge", "Ge", "Ge", "Ge", "Ge", "Ge", "Pd", "Te", "Te", "Te", "Pd", "Pd", "Te", "Te", "Te", "Pd", "Pd", "Pd", "Pd", "Pd", "Pd", "Te", "Te", "Te", "Te", "Te", "Te", "Pd", "Pd", "Pd", "Te", "Te", "Te", "Pd", "Pd", "Pd", "Te", "Te", "Te", "Pd", "Pd", "Pd", "Te", "Te", "Te", "Pd", "Pd", "Pd"], "cartesian_positions_angstrom": [[-4.62, 6.362, -16.887], [-0.659, 7.753, -16.816], [-0.61, 1.066, -16.795], [-5.236, 8.413, -15.33], [-1.295, 9.828, -15.121], [-1.28, 3.078, -15.037], [1.837, 6.661, -14.403], [-2.304, 5.414, -14.234], [-6.234, 4.19, -14.216], [-0.652, 7.411, -13.555], [-4.761, 6.323, -13.478], [-3.152, 1.642, -13.371], [-3.245, 8.556, -13.416], [0.602, 3.556, -12.949], [3.363, 8.238, -12.935], [-0.037, 5.952, -11.654], [-3.985, 10.419, -11.523], [-4.099, 5.36, -11.332], [-3.944, 2.83, -11.147], [-0.024, 1.719, -11.169], [1.986, 6.029, -10.147], [-2.009, 5.915, -10.083], [-2.013, 10.143, -10.021], [-6.0, 5.884, -9.841], [-2.007, 2.142, -9.802], [-2.01, 8.012, -8.719], [-6.0, 8.043, -8.631], [1.955, 8.011, -8.597], [-1.936, 4.108, -8.401], [-6.038, 3.956, -8.382], [-3.988, 8.037, -7.196], [-0.047, 8.019, -7.172], [3.937, 8.007, -7.083], [0.093, 4.042, -7.07], [-3.989, 4.019, -7.034], [0.005, 10.006, -5.683], [-4.014, 6.058, -5.686], [-4.02, 10.009, -5.69], [0.0, 2.006, -5.68], [0.008, 6.05, -5.678], [2.007, 6.02, -4.257], [-2.007, 2.007, -4.257], [-2.007, 6.02, -4.257], [-2.007, 10.033, -4.257], [-6.02, 6.02, -4.257], [2.007, 8.027, -2.838], [-2.007, 4.013, -2.838], [-2.007, 8.027, -2.838], [-6.02, 4.013, -2.838], [-6.02, 8.027, -2.838], [-4.013, 8.027, -1.419], [0.0, 0.0, -1.419], [0.0, 4.013, -1.419], [0.0, 8.027, -1.419], [-4.013, 4.013, -1.419], [-4.013, 10.033, 0.0], [0.0, 2.007, 0.0], [0.0, 6.02, 0.0], [0.0, 10.033, 0.0], [-4.013, 6.02, 0.0], [-2.007, 6.02, 1.419], [-2.007, 10.033, 1.419], [-6.02, 6.02, 1.419], [2.007, 6.02, 1.419], [-2.007, 2.007, 1.419], [-2.007, 8.027, 2.838], [-6.02, 4.013, 2.838], [-6.02, 8.027, 2.838], [2.007, 8.027, 2.838], [-2.007, 4.013, 2.838], [0.0, 4.013, 4.257], [0.0, 8.027, 4.257], [-4.013, 4.013, 4.257], [-4.013, 8.027, 4.257], [0.0, 0.0, 4.257], [-0.008, 6.019, 5.677], [-0.007, 10.03, 5.682], [-4.012, 6.025, 5.69], [-4.016, 10.026, 5.687], [-0.005, 2.011, 5.679], [-2.013, 2.003, 7.103], [-6.03, 6.051, 7.106], [1.991, 5.985, 7.102], [-2.01, 9.994, 7.117], [-2.0, 6.045, 7.12], [-6.047, 4.011, 8.456], [1.912, 7.994, 8.493], [-1.933, 4.029, 8.506], [-5.983, 8.032, 8.601], [-2.034, 8.015, 8.626], [-3.997, 4.073, 9.806], [3.94, 7.925, 9.823], [0.043, 4.028, 10.029], [-0.02, 8.012, 10.059], [-4.016, 8.041, 10.145], [-0.008, 1.864, 11.221], [-4.036, 2.146, 11.266], [-4.012, 5.908, 11.447], [-4.018, 10.135, 11.509], [0.014, 6.011, 11.574], [-1.987, 2.294, 12.597], [-6.098, 5.194, 12.566], [-1.925, 10.69, 12.758], [-2.042, 5.63, 12.951], [2.037, 6.091, 13.082], [-1.354, 3.797, 14.365], [1.391, 8.486, 14.378], [-2.788, 7.488, 14.851], [1.13, 2.372, 14.788], [-1.26, 9.727, 14.906], [-5.371, 8.642, 14.982], [-3.798, 3.835, 15.649], [-3.713, 10.638, 15.664], [0.168, 5.374, 15.843], [-0.724, 0.937, 16.462], [-4.735, 6.224, 16.536], [-0.79, 7.635, 16.76], [0.113, 5.326, 18.521], [-3.963, 10.714, 18.352], [-3.963, 4.005, 18.39], [-1.382, 2.932, 18.242], [-5.348, 8.296, 18.245], [-2.469, 6.24, 18.774], [1.49, 7.766, 18.392], [-6.545, 5.047, 18.41], [-1.392, 9.694, 18.314], [0.856, 9.778, 20.026], [0.783, 3.046, 20.018], [-3.242, 8.48, 20.031], [0.097, 5.347, 21.323], [-3.994, 10.774, 21.228], [-3.966, 3.997, 21.302], [1.51, 7.647, 21.684], [-6.476, 4.949, 21.617], [-2.479, 6.296, 21.62], [-1.01, 8.603, 21.921], [-0.981, 1.83, 22.008], [-5.062, 7.246, 21.919], [-1.753, 4.109, 23.212], [2.266, 5.51, 23.24], [-1.841, 10.815, 23.226], [1.569, 7.547, 24.811], [-6.476, 4.822, 24.833], [-2.497, 6.344, 24.483], [-1.02, 1.878, 24.893], [-5.084, 7.251, 24.732], [-1.012, 8.583, 24.855]]}, "structure_relaxed_in_r2scan": {"lattice_angstrom": [[4.013, 8.027, 0.0], [-8.027, 4.013, 0.0], [0.949, -3.48, 41.821]], "species": ["Te", "Te", "Te", "Pd", "Pd", "Pd", "Te", "Te", "Te", "Pd", "Pd", "Te", "Te", "Te", "Pd", "Ge", "Ge", "Ge", "Ge", "Ge", "Ge", "Ge", "Ge", "Ge", "Ge", "Ge", "Ge", "Ge", "Ge", "Ge", "Ge", "Ge", "Ge", "Ge", "Ge", "Ge", "Ge", "Ge", "Ge", "Ge", "Ge", "Ge", "Ge", "Ge", "Ge", "Ge", "Ge", "Ge", "Ge", "Ge", "Ge", "Ge", "Ge", "Ge", "Ge", "Ge", "Ge", "Ge", "Ge", "Ge", "Ge", "Ge", "Ge", "Ge", "Ge", "Ge", "Ge", "Ge", "Ge", "Ge", "Ge", "Ge", "Ge", "Ge", "Ge", "Ge", "Ge", "Ge", "Ge", "Ge", "Ge", "Ge", "Ge", "Ge", "Ge", "Ge", "Ge", "Ge", "Ge", "Ge", "Ge", "Ge", "Ge", "Ge", "Ge", "Ge", "Ge", "Ge", "Ge", "Ge", "Ge", "Ge", "Ge", "Ge", "Ge", "Pd", "Te", "Te", "Te", "Pd", "Pd", "Te", "Te", "Te", "Pd", "Pd", "Pd", "Pd", "Pd", "Pd", "Te", "Te", "Te", "Te", "Te", "Te", "Pd", "Pd", "Pd", "Te", "Te", "Te", "Pd", "Pd", "Pd", "Te", "Te", "Te", "Pd", "Pd", "Pd", "Te", "Te", "Te", "Pd", "Pd", "Pd"], "cartesian_positions_angstrom": [[-4.58, 6.341, -16.776], [-0.639, 7.775, -16.837], [-0.562, 1.091, -16.794], [-5.224, 8.437, -15.279], [-1.343, 9.78, -15.115], [-1.35, 3.059, -15.019], [1.84, 6.68, -14.408], [-2.287, 5.408, -14.247], [-6.23, 4.13, -14.191], [-0.653, 7.41, -13.532], [-4.74, 6.269, -13.496], [-3.198, 1.618, -13.34], [-3.269, 8.529, -13.333], [0.613, 3.534, -12.99], [3.369, 8.265, -12.931], [-0.046, 5.944, -11.616], [-4.012, 10.443, -11.466], [-4.092, 5.352, -11.304], [-3.947, 2.823, -11.117], [-0.016, 1.736, -11.152], [1.967, 6.037, -10.108], [-2.016, 5.92, -10.055], [-2.021, 10.144, -10.001], [-6.0, 5.9, -9.834], [-2.005, 2.126, -9.79], [-2.008, 8.018, -8.692], [-6.008, 8.044, -8.611], [1.958, 8.011, -8.568], [-1.948, 4.096, -8.391], [-6.033, 3.965, -8.374], [-3.992, 8.041, -7.185], [-0.044, 8.021, -7.154], [3.948, 8.01, -7.077], [0.076, 4.042, -7.068], [-3.993, 4.018, -7.029], [0.003, 10.009, -5.677], [-4.015, 6.058, -5.685], [-4.019, 10.01, -5.686], [-0.0, 2.009, -5.677], [0.007, 6.048, -5.675], [2.007, 6.02, -4.257], [-2.007, 2.007, -4.257], [-2.007, 6.02, -4.257], [-2.007, 10.033, -4.257], [-6.02, 6.02, -4.257], [2.007, 8.027, -2.838], [-2.007, 4.013, -2.838], [-2.007, 8.027, -2.838], [-6.02, 4.013, -2.838], [-6.02, 8.027, -2.838], [-4.013, 8.027, -1.419], [0.0, 0.0, -1.419], [0.0, 4.013, -1.419], [0.0, 8.027, -1.419], [-4.013, 4.013, -1.419], [-4.013, 10.033, 0.0], [0.0, 2.007, 0.0], [0.0, 6.02, 0.0], [0.0, 10.033, 0.0], [-4.013, 6.02, 0.0], [-2.007, 6.02, 1.419], [-2.007, 10.033, 1.419], [-6.02, 6.02, 1.419], [2.007, 6.02, 1.419], [-2.007, 2.007, 1.419], [-2.007, 8.027, 2.838], [-6.02, 4.013, 2.838], [-6.02, 8.027, 2.838], [2.007, 8.027, 2.838], [-2.007, 4.013, 2.838], [0.0, 4.013, 4.257], [0.0, 8.027, 4.257], [-4.013, 4.013, 4.257], [-4.013, 8.027, 4.257], [0.0, 0.0, 4.257], [-0.007, 6.018, 5.673], [-0.003, 10.028, 5.681], [-4.011, 6.024, 5.687], [-4.016, 10.027, 5.686], [-0.003, 2.01, 5.677], [-2.009, 2.003, 7.1], [-6.027, 6.045, 7.099], [1.992, 5.989, 7.096], [-2.006, 9.993, 7.112], [-2.0, 6.043, 7.113], [-6.042, 4.008, 8.452], [1.928, 7.994, 8.49], [-1.943, 4.028, 8.501], [-5.981, 8.031, 8.58], [-2.029, 8.012, 8.613], [-4.002, 4.063, 9.799], [3.952, 7.939, 9.812], [0.045, 4.027, 9.994], [-0.012, 8.009, 10.038], [-4.015, 8.034, 10.118], [-0.005, 1.883, 11.21], [-4.032, 2.128, 11.26], [-4.002, 5.908, 11.429], [-4.005, 10.132, 11.48], [0.036, 6.002, 11.534], [-1.989, 2.276, 12.578], [-6.091, 5.202, 12.54], [-1.928, 10.7, 12.731], [-2.011, 5.606, 12.896], [2.05, 6.094, 13.04], [-1.352, 3.77, 14.359], [1.396, 8.501, 14.413], [-2.748, 7.518, 14.77], [1.185, 2.401, 14.759], [-1.275, 9.782, 14.922], [-5.36, 8.642, 14.957], [-3.795, 3.899, 15.605], [-3.724, 10.647, 15.672], [0.181, 5.356, 15.837], [-0.641, 0.961, 16.445], [-4.664, 6.271, 16.537], [-0.769, 7.618, 16.704], [0.041, 5.316, 18.496], [-3.986, 10.719, 18.386], [-3.96, 4.003, 18.331], [-1.388, 2.933, 18.226], [-5.327, 8.287, 18.266], [-2.541, 6.296, 18.664], [1.47, 7.712, 18.452], [-6.544, 5.005, 18.501], [-1.384, 9.725, 18.197], [0.795, 9.804, 19.98], [0.785, 3.073, 20.01], [-3.199, 8.499, 20.018], [0.062, 5.364, 21.304], [-3.992, 10.731, 21.307], [-3.974, 3.985, 21.365], [1.507, 7.657, 21.618], [-6.495, 4.941, 21.633], [-2.492, 6.292, 21.615], [-1.016, 8.599, 21.89], [-0.998, 1.864, 21.937], [-5.046, 7.228, 21.948], [-1.808, 4.09, 23.227], [2.244, 5.5, 23.238], [-1.796, 10.805, 23.266], [1.553, 7.582, 24.749], [-6.473, 4.887, 24.773], [-2.453, 6.286, 24.597], [-1.018, 1.869, 24.857], [-5.035, 7.272, 24.757], [-1.039, 8.581, 24.906]]}}, {"contact_face": "(10-10)", "contact_strains_percent": [1.8, -1.1], "area_angstrom2": 96.6, "formula": "Ge96Pd33Te27", "electron_barrier_eV": 0.61, "hole_barrier_eV": 0.05, "interface_energy_J_per_m2": 0.69, "k_mesh": [6, 2, 1], "largest_force_eV_per_angstrom": 0.067, "relaxation_settled": true, "thickest_mixed_layer_angstrom": 2.4, "contact_atoms": 60, "contact_atoms_over_3.6_angstrom_from_the_semiconductors": 35, "structure_from_the_learned_potential": {"lattice_angstrom": [[4.013, 4.013, 0.0], [-12.04, 12.04, 0.0], [-6.972, 3.371, 36.296]], "species": ["Te", "Te", "Te", "Te", "Pd", "Pd", "Pd", "Pd", "Ge", "Pd", "Te", "Pd", "Te", "Te", "Ge", "Ge", "Ge", "Pd", "Pd", "Ge", "Ge", "Pd", "Ge", "Ge", "Ge", "Ge", "Ge", "Ge", "Ge", "Ge", "Ge", "Ge", "Ge", "Ge", "Ge", "Ge", "Ge", "Ge", "Ge", "Ge", "Ge", "Ge", "Ge", "Ge", "Ge", "Ge", "Ge", "Ge", "Ge", "Ge", "Ge", "Ge", "Ge", "Ge", "Ge", "Ge", "Ge", "Ge", "Ge", "Ge", "Ge", "Ge", "Ge", "Ge", "Ge", "Ge", "Ge", "Ge", "Ge", "Ge", "Ge", "Ge", "Ge", "Ge", "Ge", "Ge", "Ge", "Ge", "Ge", "Ge", "Ge", "Ge", "Ge", "Ge", "Ge", "Ge", "Ge", "Ge", "Ge", "Ge", "Ge", "Ge", "Ge", "Ge", "Ge", "Ge", "Ge", "Ge", "Ge", "Ge", "Ge", "Ge", "Ge", "Ge", "Ge", "Ge", "Ge", "Ge", "Pd", "Ge", "Pd", "Ge", "Ge", "Pd", "Ge", "Pd", "Pd", "Pd", "Pd", "Pd", "Te", "Te", "Te", "Te", "Te", "Te", "Te", "Te", "Pd", "Pd", "Pd", "Pd", "Pd", "Pd", "Pd", "Pd", "Te", "Te", "Te", "Te", "Te", "Te", "Te", "Te", "Pd", "Pd", "Pd", "Pd", "Pd", "Pd", "Pd", "Pd", "Te", "Te", "Te", "Te"], "cartesian_positions_angstrom": [[-8.279, 15.422, -15.299], [-2.379, 9.619, -15.126], [0.645, 6.622, -15.186], [-5.227, 12.608, -15.038], [-0.71, 1.845, -14.244], [-5.001, 10.105, -14.074], [-1.863, 7.112, -14.105], [1.448, 3.765, -13.939], [-10.348, 13.33, -13.758], [-7.09, 7.844, -13.172], [-7.797, 11.673, -12.895], [-3.659, 4.193, -12.953], [-0.955, 4.528, -12.872], [-4.253, 7.762, -12.775], [3.151, 4.31, -12.114], [-7.863, 9.487, -11.466], [-3.971, 10.211, -11.519], [-8.214, 14.018, -11.575], [0.18, 2.464, -11.546], [-0.057, 6.492, -11.276], [-4.025, 5.685, -11.097], [-10.326, 12.136, -11.631], [-6.085, 13.927, -10.256], [-5.961, 10.023, -9.997], [-1.866, 2.028, -10.108], [-2.094, 9.988, -9.88], [-1.998, 6.139, -9.79], [2.006, 2.042, -9.912], [-6.062, 12.051, -8.612], [-5.972, 8.039, -8.539], [-1.937, 4.01, -8.556], [-9.994, 11.939, -8.652], [2.007, 4.094, -8.548], [-2.075, 8.082, -8.364], [-8.041, 8.062, -7.172], [-8.035, 12.03, -7.146], [-3.972, 4.02, -7.105], [-11.999, 12.023, -7.174], [0.029, 4.015, -7.091], [-4.068, 8.03, -6.996], [-8.025, 10.039, -5.697], [-8.031, 14.045, -5.708], [-4.011, 5.999, -5.649], [-4.026, 10.088, -5.678], [0.016, 1.979, -5.7], [0.002, 6.026, -5.677], [-2.007, 10.033, -4.257], [-6.02, 10.033, -4.257], [2.007, 6.02, -4.257], [-2.007, 6.02, -4.257], [-6.02, 14.047, -4.257], [2.007, 2.007, -4.257], [-6.02, 8.027, -2.838], [-6.02, 12.04, -2.838], [-2.007, 4.013, -2.838], [-2.007, 8.027, -2.838], [-10.033, 12.04, -2.838], [2.007, 4.013, -2.838], [0.0, 8.027, -1.419], [-4.013, 8.027, -1.419], [4.013, 4.013, -1.419], [0.0, 4.013, -1.419], [-4.013, 12.04, -1.419], [-8.027, 12.04, -1.419], [-4.013, 6.02, 0.0], [-4.013, 10.033, 0.0], [0.0, 2.007, 0.0], [0.0, 6.02, 0.0], [-8.027, 10.033, 0.0], [-8.027, 14.047, 0.0], [2.007, 6.02, 1.419], [-2.007, 6.02, 1.419], [-6.02, 14.047, 1.419], [2.007, 2.007, 1.419], [-2.007, 10.033, 1.419], [-6.02, 10.033, 1.419], [-2.007, 4.013, 2.838], [-2.007, 8.027, 2.838], [-10.033, 12.04, 2.838], [2.007, 4.013, 2.838], [-6.02, 8.027, 2.838], [-6.02, 12.04, 2.838], [4.013, 4.013, 4.257], [0.0, 4.013, 4.257], [-4.013, 12.04, 4.257], [-8.027, 12.04, 4.257], [0.0, 8.027, 4.257], [-4.013, 8.027, 4.257], [-0.015, 1.985, 5.726], [-0.029, 6.023, 5.749], [-8.055, 10.026, 5.653], [-8.004, 14.044, 5.689], [-3.974, 6.013, 5.663], [-4.001, 10.063, 5.654], [-6.038, 10.1, 7.014], [-2.064, 6.068, 7.214], [1.984, 5.998, 7.208], [-5.982, 6.113, 7.029], [-6.002, 14.012, 7.153], [2.038, 1.923, 7.122], [-2.305, 4.019, 8.643], [-9.766, 11.98, 8.634], [-6.128, 11.99, 8.559], [-2.217, 8.226, 8.554], [-5.836, 8.136, 8.424], [1.997, 3.9, 8.567], [-7.921, 15.46, 9.689], [-3.928, 11.838, 9.615], [-0.3, 8.216, 9.999], [0.7, 3.064, 10.531], [-4.147, 9.085, 9.966], [-1.051, 5.92, 10.615], [-7.873, 11.766, 10.338], [-1.654, 3.613, 11.015], [-4.409, 6.654, 10.585], [-10.624, 12.87, 11.224], [-7.33, 9.449, 11.35], [0.828, 5.104, 11.95], [-8.1, 13.952, 11.582], [-2.431, 7.666, 11.694], [-2.895, 10.639, 11.899], [0.178, 7.64, 12.81], [3.246, 4.382, 12.748], [-5.685, 13.56, 12.683], [-6.273, 10.109, 13.838], [-0.391, 3.949, 14.109], [-9.33, 13.073, 13.902], [-3.4, 7.102, 14.073], [-2.864, 4.539, 15.219], [-5.907, 7.653, 15.101], [-8.835, 10.594, 15.018], [0.124, 1.454, 15.148], [-0.834, 6.5, 15.257], [-3.83, 9.6, 15.132], [-6.804, 12.558, 15.046], [2.149, 3.44, 15.248], [1.624, 5.962, 16.427], [-1.378, 9.09, 16.263], [-4.332, 12.083, 16.246], [-7.366, 15.01, 16.348], [-1.849, 5.468, 17.599], [-4.873, 8.574, 17.537], [-7.889, 11.539, 17.497], [1.091, 2.419, 17.619], [-4.388, 6.013, 18.666], [-7.412, 9.058, 18.69], [-10.409, 12.001, 18.792], [-1.369, 2.981, 18.891], [-2.37, 8.006, 18.651], [-5.394, 11.064, 18.715], [-8.402, 14.016, 18.82], [0.648, 4.968, 18.862], [0.074, 7.565, 19.9], [-2.872, 10.52, 19.764], [-5.893, 13.516, 19.908], [3.09, 4.462, 19.981]]}, "structure_relaxed_in_r2scan": {"lattice_angstrom": [[4.013, 4.013, 0.0], [-12.04, 12.04, 0.0], [-6.939, 3.374, 36.213]], "species": ["Te", "Te", "Te", "Te", "Pd", "Pd", "Pd", "Pd", "Ge", "Pd", "Te", "Pd", "Te", "Te", "Ge", "Ge", "Ge", "Pd", "Pd", "Ge", "Ge", "Pd", "Ge", "Ge", "Ge", "Ge", "Ge", "Ge", "Ge", "Ge", "Ge", "Ge", "Ge", "Ge", "Ge", "Ge", "Ge", "Ge", "Ge", "Ge", "Ge", "Ge", "Ge", "Ge", "Ge", "Ge", "Ge", "Ge", "Ge", "Ge", "Ge", "Ge", "Ge", "Ge", "Ge", "Ge", "Ge", "Ge", "Ge", "Ge", "Ge", "Ge", "Ge", "Ge", "Ge", "Ge", "Ge", "Ge", "Ge", "Ge", "Ge", "Ge", "Ge", "Ge", "Ge", "Ge", "Ge", "Ge", "Ge", "Ge", "Ge", "Ge", "Ge", "Ge", "Ge", "Ge", "Ge", "Ge", "Ge", "Ge", "Ge", "Ge", "Ge", "Ge", "Ge", "Ge", "Ge", "Ge", "Ge", "Ge", "Ge", "Ge", "Ge", "Ge", "Ge", "Ge", "Ge", "Ge", "Pd", "Ge", "Pd", "Ge", "Ge", "Pd", "Ge", "Pd", "Pd", "Pd", "Pd", "Pd", "Te", "Te", "Te", "Te", "Te", "Te", "Te", "Te", "Pd", "Pd", "Pd", "Pd", "Pd", "Pd", "Pd", "Pd", "Te", "Te", "Te", "Te", "Te", "Te", "Te", "Te", "Pd", "Pd", "Pd", "Pd", "Pd", "Pd", "Pd", "Pd", "Te", "Te", "Te", "Te"], "cartesian_positions_angstrom": [[-8.246, 15.392, -15.228], [-2.32, 9.614, -15.016], [0.676, 6.532, -15.075], [-5.245, 12.601, -14.985], [-0.67, 1.851, -14.246], [-5.0, 10.092, -14.063], [-1.878, 7.074, -14.044], [1.466, 3.737, -13.86], [-10.284, 13.243, -13.863], [-7.074, 7.847, -13.167], [-7.783, 11.69, -12.895], [-3.668, 4.212, -12.919], [-0.953, 4.493, -12.831], [-4.242, 7.776, -12.756], [3.232, 4.296, -12.123], [-7.88, 9.482, -11.442], [-3.965, 10.235, -11.494], [-8.157, 14.021, -11.548], [0.125, 2.449, -11.479], [-0.061, 6.508, -11.258], [-4.05, 5.701, -11.068], [-10.263, 12.159, -11.652], [-6.066, 13.961, -10.185], [-5.964, 10.028, -9.983], [-1.887, 2.056, -10.059], [-2.102, 10.003, -9.848], [-2.013, 6.123, -9.791], [2.017, 2.029, -9.919], [-6.072, 12.048, -8.583], [-5.976, 8.054, -8.511], [-1.961, 4.02, -8.513], [-9.983, 11.968, -8.602], [1.997, 4.088, -8.552], [-2.083, 8.069, -8.363], [-8.042, 8.061, -7.158], [-8.025, 12.024, -7.108], [-3.996, 4.022, -7.094], [-12.015, 12.026, -7.154], [0.025, 4.016, -7.08], [-4.066, 8.027, -6.989], [-8.03, 10.027, -5.682], [-8.032, 14.046, -5.698], [-4.01, 6.002, -5.644], [-4.027, 10.082, -5.675], [0.015, 1.986, -5.694], [0.001, 6.029, -5.673], [-2.007, 10.033, -4.257], [-6.02, 10.033, -4.257], [2.007, 6.02, -4.257], [-2.007, 6.02, -4.257], [-6.02, 14.047, -4.257], [2.007, 2.007, -4.257], [-6.02, 8.027, -2.838], [-6.02, 12.04, -2.838], [-2.007, 4.013, -2.838], [-2.007, 8.027, -2.838], [-10.033, 12.04, -2.838], [2.007, 4.013, -2.838], [0.0, 8.027, -1.419], [-4.013, 8.027, -1.419], [4.013, 4.013, -1.419], [0.0, 4.013, -1.419], [-4.013, 12.04, -1.419], [-8.027, 12.04, -1.419], [-4.013, 6.02, 0.0], [-4.013, 10.033, 0.0], [0.0, 2.007, 0.0], [0.0, 6.02, 0.0], [-8.027, 10.033, 0.0], [-8.027, 14.047, 0.0], [2.007, 6.02, 1.419], [-2.007, 6.02, 1.419], [-6.02, 14.047, 1.419], [2.007, 2.007, 1.419], [-2.007, 10.033, 1.419], [-6.02, 10.033, 1.419], [-2.007, 4.013, 2.838], [-2.007, 8.027, 2.838], [-10.033, 12.04, 2.838], [2.007, 4.013, 2.838], [-6.02, 8.027, 2.838], [-6.02, 12.04, 2.838], [4.013, 4.013, 4.257], [0.0, 4.013, 4.257], [-4.013, 12.04, 4.257], [-8.027, 12.04, 4.257], [0.0, 8.027, 4.257], [-4.013, 8.027, 4.257], [-0.015, 1.991, 5.712], [-0.027, 6.014, 5.714], [-8.028, 10.031, 5.656], [-7.993, 14.041, 5.678], [-3.97, 6.003, 5.659], [-4.005, 10.057, 5.633], [-6.0, 10.09, 7.026], [-2.039, 5.991, 7.193], [1.977, 5.998, 7.166], [-6.007, 6.077, 7.005], [-5.98, 13.996, 7.131], [2.046, 1.946, 7.09], [-2.307, 3.954, 8.65], [-9.764, 11.997, 8.56], [-6.017, 11.996, 8.587], [-2.115, 8.127, 8.473], [-5.83, 8.092, 8.363], [2.053, 3.926, 8.541], [-7.877, 15.505, 9.672], [-3.831, 12.157, 9.735], [-0.298, 8.145, 10.028], [0.757, 3.12, 10.515], [-4.047, 8.895, 9.817], [-1.137, 5.904, 10.72], [-7.88, 11.883, 10.252], [-1.6, 3.56, 10.994], [-4.423, 6.591, 10.587], [-10.596, 12.927, 11.201], [-7.418, 9.774, 11.45], [0.874, 5.168, 11.921], [-8.1, 14.018, 11.573], [-2.466, 7.69, 11.721], [-3.004, 10.57, 11.805], [0.216, 7.685, 12.808], [3.27, 4.422, 12.734], [-5.74, 13.535, 12.768], [-6.304, 10.139, 13.917], [-0.358, 3.972, 14.073], [-9.303, 13.115, 13.893], [-3.438, 7.104, 14.078], [-2.848, 4.495, 15.231], [-5.944, 7.67, 15.081], [-8.877, 10.621, 15.055], [0.097, 1.478, 15.135], [-0.866, 6.514, 15.186], [-3.855, 9.629, 15.135], [-6.857, 12.603, 15.121], [2.138, 3.455, 15.184], [1.622, 5.991, 16.395], [-1.406, 9.094, 16.241], [-4.337, 12.118, 16.276], [-7.396, 15.037, 16.364], [-1.817, 5.49, 17.531], [-4.888, 8.58, 17.506], [-7.894, 11.557, 17.523], [1.072, 2.433, 17.618], [-4.366, 6.03, 18.617], [-7.403, 9.087, 18.701], [-10.471, 12.07, 18.848], [-1.346, 2.977, 18.922], [-2.394, 8.022, 18.596], [-5.393, 11.06, 18.759], [-8.383, 14.014, 18.861], [0.622, 5.016, 18.838], [0.093, 7.588, 19.827], [-2.882, 10.538, 19.697], [-5.885, 13.527, 19.897], [3.025, 4.42, 20.004]]}}], "notes_on_the_results": {"notes": ["at hole barriers under 0.02 eV the Fermi level is inside r²SCAN's own valence band, whose holes may hold the barrier up", "in 1 of its 4 cells the two crystals have mixed, so the interface isn't abrupt: the barrier there is that of the mixed layer found, and not of the contact's own crystal and face, and the interface energy includes the heat of that reaction, as far as this thin cell and short search let it go", "the search could add or remove atoms at the chemical potentials given, as if from a reservoir, and the interface energy includes what that gained; had the two crystals been their only source, with pure elements left over, the same cells would give 0.69 J/m², or less if those elements reacted in turn"]}, "run_times": ["structure search with the learned potential PET-MAD, 4 runs (147 to 188 atoms): 421 to 845 s each on 16 vCPUs (AMD EPYC, Intel Xeon).", "r²SCAN relaxation in our DFT code, 3 runs (147 to 158 atoms): 312 to 425 s each on 16 vCPUs (AMD EPYC, Intel Xeon).", "r²SCAN single point in our DFT code (158 atoms): 231 s on 60 vCPUs (AMD EPYC).", "r²SCAN relaxation in our DFT code (188 atoms): 175 s on 60 vCPUs (AMD EPYC).", "r²SCAN single point in our DFT code, 3 runs (147 to 188 atoms): 183 to 210 s each on 60 vCPUs (AMD EPYC)."]}